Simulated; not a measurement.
{"formula": "BaCu2Se2", "space_group": "Pnma", "property": "point defect", "of": {"defect": "interstitial H"}, "method": {"name": "DD-RSH-CAM supercell at one k-point, with the atoms held where r²SCAN left them after a search in PBEsol, and corrected for its size", "program": "VASP 6.6.1, with our DFT code for the band gap and the permittivities, and pydefect 0.10.1 for the correction", "known_error": "Hydrogen's levels were 0.13 eV from measured ones on average in eight semiconductors."}, "notes": ["Charges from +1 to −1 were calculated, in a supercell of 60 atoms whose images lie 9.6 Å apart. There, at one mean-value k-point, away from Γ, VASP relaxed 13 defect structures with PBEsol, and then, with r²SCAN, the best at each charge that the defect held. A relaxation stops, often at its first step in the second functional, once it is predicted to gain under 4 meV more in the first or 8 meV in the second, and that gain is counted. One that runs out of steps may have up to 50 meV left. The size correction (after Kumagai and Oba) uses a static permittivity of 15.8 to 17.5 by axis.", "Only its likeliest places were calculated, so a lower one may have been missed. Only the nearest neighbours are listed, so longer bonds may be left out.", "The remaining notes are on the crystal's structure and ground state.", "r²SCAN puts Cu's and Ag's filled d levels too high, so such a compound's gap is typically 0.6 to 1.1 eV too narrow, and can close."], "caution": "Some of these results are doubtful; see the notes after them.", "structure": {"cell": {"a": 9.576, "b": 4.198, "c": 10.783}, "sites": [["Ba", "4c", 0.2414, 0.25, 0.1772], ["Cu", "4c", 0.0555, 0.25, 0.8885], ["Cu", "4c", 0.0783, 0.25, 0.4572], ["Se", "4c", 0.341, 0.25, 0.4608], ["Se", "4c", 0.4788, 0.25, 0.8309]], "relaxed_in": "r²SCAN", "starting_structure": "a measured one from the Crystallography Open Database"}, "values": {"host_band_gap_eV": 2.1, "stable_charges": [1, 0, -1], "transition_levels": [{"charges": "+1/0", "above_valence_band_eV": 0.55, "below_conduction_band_eV": 1.55}, {"charges": "0/-1", "above_valence_band_eV": 1.1, "below_conduction_band_eV": 1.0}]}, "ground_state": {"method": "r²SCAN", "program": "our DFT code", "energy_above_hull_meV_per_atom": 1, "magnetic_order": "none"}, "notes_on_the_results": {"notes": ["VASP then ran DD-RSH-CAM on three of the defect's structures and on the perfect cell, with the atoms held. Those are the states that were stable in r²SCAN or might become so, and the hybrid hasn't tested any other charge. The valence-band top is the perfect cell's highest level, moved by r²SCAN's step from its k-point to the true top, and the gap of 2.1 eV is DD-RSH-CAM's by our DFT code. DD-RSH-CAM's share of exact exchange falls from 100% at short range to 11% at long range, which is the inverse of the crystal's electronic permittivity, and is half way between at 0.4 Å. In our tests DD-RSH-CAM gives Cu₂O its measured gap, but makes those of CuCl, CuBr and CuI 0.5 to 0.8 eV too wide.", "As the Fermi level rises through the gap, the defect's charge goes from +1 to 0, then −1. (+1/0) lies 0.55 eV above the valence-band top and 1.55 eV below the conduction-band bottom. (0/−1) lies 1.10 eV above the valence-band top and 1.00 eV below the conduction-band bottom.", "Counting from the valence-band top, the study from r²SCAN's energies, in HSE06's gap of 1.7 eV, has (+1/0) at 0.52 eV; (0/−1) at 0.86 eV. That puts (+1/0) 1.17 eV and (0/−1) 0.83 eV below HSE06's conduction-band bottom.", "At a charge of +1, it has 1 Se at 1.66 Å and 1 Cu at 1.69 Å. At a charge of 0, with one unpaired electron and 70% of the atoms' spin on one Cu, it has 1 Cu at 1.58 Å. At a charge of −1, it has 1 Cu at 1.61 Å and 2 Ba at 2.32 to 2.35 Å.", "At a charge of +1, DD-RSH-CAM leaves a force of 1.2 eV/Å, net of any in the perfect cell, on an atom, so that state might gain up to some tenths of an eV by relaxing.", "The remaining notes are on the crystal's structure and ground state.", "An estimate puts this formula's other structure higher. It rests on a stored DFT result in our DFT code's r²SCAN+D3, shifted by a fit to the scale of our DFT code's r²SCAN. Only the shift depends on a structure that a learned potential relaxed."]}, "run_times": {"this_property": ["Our DFT code, r²SCAN DFPT permittivity and Born charges with their ground state (20 atoms, 60 k-points, 220-point k-mesh for the density and further k-points of its own for the field's response): 8.2 min on 16 vCPUs (AMD EPYC).", "Our DFT code, RPA@r²SCAN dielectric matrix at one q-point with its ground state (20 atoms, 2 k-points, 1,808 empty bands, 150 eV screening cutoff): 67 s on 16 vCPUs (AMD EPYC).", "Our DFT code, DD-RSH-CAM single point (20 atoms, 63 k-points): 4.5 min on 32 vCPUs (AMD EPYC).", "Our DFT code, r²SCAN single point (20 atoms, 24 k-points): 17 s on 4 vCPUs (AMD EPYC).", "Our DFT code, HSE06 single point (20 atoms, 63 k-points): 2.5 min on 32 vCPUs (AMD EPYC).", "Our DFT code, r²SCAN single point with band energies (20 atoms, 63 k-points, bands at 4 k-points): 33 s on 4 vCPUs (AMD EPYC).", "Our DFT code, r²SCAN DFPT Γ-point phonons, permittivity and Born charges with their ground state (20 atoms, 60 k-points, 220-point k-mesh for the density and further k-points of its own for the field's response): 11 min on 16 vCPUs (AMD EPYC).", "pydefect, finite-size charge corrections, 15 runs: 2 to 4 s each on 4 vCPUs (Intel Xeon), summing to 40 s.", "Its runs, timed or not, include those on the perfect crystal, and the semilocal search for the defect's structures."]}}